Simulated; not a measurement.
{"formula": "Nb5SeTe3", "space_group": "I4/m", "property": "random alloy", "of": {"alloy": "Nb5(Se1-xTex)4", "x": 0.75}, "method": {"name": "r²SCAN on a special quasirandom cell of 63 atoms, at 0 K and without the entropy of mixing", "program": "The DFT code, and icet 4.0 for the arrangement", "known_error": "We have no test on such alloys, and in our tests on six alloys of two metals, the mixing energy missed the measured or fitted one by 17 meV per atom on average, and by 48 in Cu–Au."}, "notes": ["Neither end member was found to have moments, and the cell was calculated without spin.", "The distances are means over each shared site's 6 nearest atoms.", "The formation energy is relative to bcc Nb, trigonal Se and trigonal Te.", "Our list of phases has no other structure of this formula, so none was compared."], "structure": {"cell": {"a": 10.256, "c": 3.672}, "sites": [["Nb", "2a", 0, 0, 0], ["Nb", "8h", 0.3126, 0.3805, 0], [{"Se": 0.25, "Te": 0.75}, "8h", 0.0619, 0.2837, 0]], "relaxed_in": "r²SCAN", "starting_structure": "one between the relaxed Nb5Se4 and Nb5Te4, both begun in the structure of Nb5Se4, which is a calculated one from the Materials Project"}, "values": {"mixing_energy_meV_per_atom": 9.8, "interaction_parameter_eV_per_shared_site": 0.118, "formation_energy_eV_per_atom": -0.523, "density_g_per_cm3": 7.97, "volume_Å3_per_atom": 21.46, "volume_above_vegards_law_percent": 0.5, "mean_nearest_neighbour_distances_Å": {"Nb–Se": 2.71, "Nb–Te": 2.86}}, "ground_state": {"method": "r²SCAN", "program": "dft", "energy_above_hull_meV_per_atom": 26}, "notes_on_the_results": {"notes": ["Among measured and predicted phases the hull is of Nb9Te8 (P1), Nb2Se (C2/m) and Nb3Se4 (P6_3/m), and lies 16 meV per atom below the end members in this structure, from which the mixing energy is taken.", "The mixing energy takes the end members on the cell's own k-points, and would be 9.5 meV per atom with them on their usual meshes. In our tests on small cells of metals, the k-points left errors of up to 4 meV per atom in the mixing energy.", "The structure is the supercell's average, in Nb5Se4's symmetry, and the atoms lie up to 0.26 Å from its sites. A learned potential took the relaxation's first steps, and DFT finished it."]}, "run_times": {"this_property": ["r²SCAN single point, 18 runs (9 atoms): from 6 s (180 k-points, light settings) to 2.2 min (160 k-points, spin-polarised, light settings) on 4 vCPUs (Intel Xeon), summing to 12 min.", "r²SCAN single point, 10 runs: from 10 s (9 atoms, 648 k-points) to 19 min (63 atoms, 80 k-points) on 16 vCPUs (Intel Xeon), summing to 28 min.", "r²SCAN relaxation, 3 runs: from 22 s (9 atoms, 180 k-points, 8 steps) to 60 min (63 atoms, 48 k-points, 4 steps) on 16 vCPUs, summing to 61 min.", "r²SCAN relaxation (9 atoms, 81 k-points, 6 steps): 28 s on 4 vCPUs (Intel Xeon).", "r²SCAN single point with band energies, 2 runs (9 atoms, 324 k-points): 9 s (bands at 180 k-points) and 15 s (bands at 166 k-points) on 16 vCPUs (Intel Xeon).", "The learned potential PET-MAD, first guess at the structure, which DFT may not use (9 atoms): 14 s on 4 vCPUs (AMD EPYC).", "The learned potential PET-MAD, relaxations of the shaken end members, with the choice of their supercell (63 atoms): 35 s on 4 vCPUs (AMD EPYC).", "icet and the learned potential PET-MAD, search for a special quasirandom structure, and its relaxation to start DFT from (63 atoms): 60 s on 4 vCPUs (AMD EPYC).", "r²SCAN relaxation, unconverged (63 atoms, 48 k-points, 6 steps): 75 min on 16 vCPUs (Intel Xeon).", "Together these used 45 vCPU-hours.", "Its runs, timed or not, include those on its pure end members."]}}